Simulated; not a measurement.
{"formula": "Zr3O3N2", "space_group": "Cm", "property": "point defect", "of": {"defect": "O on N's site", "site": ["N", "2a", 0.5596, 0, 0.3595]}, "method": {"name": "r²SCAN supercell at one k-point, searched from several starting structures in PBEsol, relaxed in VASP, given its energies by single points in our DFT code, corrected for its size, and set against HSE06's band edges", "program": "VASP 6.6.1 for the supercells' structures, with our DFT code for their energies, our DFT code for the band edges and the permittivity, and pydefect 0.10.1 for the correction", "known_error": "This sort of defect wasn't checked systematically, but donors' levels deeper than 0.1 eV were 0.4 eV from measured ones on average, and anion vacancies' 0.6 eV; formation energies were 0.5 eV off for Schottky and Frenkel pairs, nearly all in halides, and a like calculation of neutral oxygen vacancies was 0.8 eV off. All those tests but the oxygen vacancies' had VASP's energies for the supercells, and not our DFT code's. The cells weren't relaxed again in our DFT code, which would usually change the energies only slightly."}, "notes": ["The remaining notes are on the crystal's structure and ground state.", "The gap in r²SCAN is typically 20 to 30% too narrow, by our tests."], "caution": "Some of these results are doubtful; see the notes after them.", "structure": {"cell": {"a": 10.599, "b": 4.053, "c": 10.655, "beta": 90.39}, "sites": [["Zr", "2a", 0, 0, 0], ["Zr", "2a", 0.0025, 0, 0.3707], ["Zr", "2a", 0.0473, 0, 0.6823], ["Zr", "2a", 0.665, 0, 0.1903], ["Zr", "2a", 0.7147, 0, 0.4939], ["Zr", "2a", 0.7173, 0, 0.8711], ["O", "2a", 0.5504, 0, 0.0058], ["O", "2a", 0.6104, 0, 0.6866], ["O", "2a", 0.8093, 0, 0.046], ["O", "2a", 0.8124, 0, 0.3187], ["O", "2a", 0.8975, 0, 0.8155], ["O", "2a", 0.9018, 0, 0.5503], ["N", "2a", 0.0934, 0, 0.1785], ["N", "2a", 0.1531, 0, 0.8607], ["N", "2a", 0.1578, 0, 0.516], ["N", "2a", 0.5596, 0, 0.3595]], "relaxed_in": "r²SCAN", "starting_structure": "a calculated one from the Materials Project"}, "values": {"host_band_gap_eV": 3.88, "stable_charges": [1, 0], "further_charges_may_be_stable": true, "transition_levels": [{"charges": "+1/0", "above_valence_band_eV": null, "below_conduction_band_eV": null}], "formation_energy_with_fermi_level_at_valence_band_top_eV": {"+1": -2.44, "0": null}, "formation_energy_with_fermi_level_in_mid_gap_eV": -0.5, "growth_for_these_energies": {"favours_the_defect": "most", "chemical_potentials_from_elements_at_0_K_eV": {"O": -4.21, "N": -1.1}, "in_equilibrium_with": ["solid ZrO₂ from the Materials Project", "solid Zr₂ON₂ from the Materials Project", "solid ZrN from our own calculations"]}, "opposite_growth": {"chemical_potentials_from_elements_at_0_K_eV": {"O": -4.16, "N": -1.03}, "in_equilibrium_with": ["N₂ gas at 1000 K and 1 bar", "solid ZrO₂ from the Materials Project", "solid Zr₂ON₂ from the Materials Project"], "adds_to_formation_energy_eV": 0.02}, "unpaired_electrons": {"+1": 0, "0": 1}}, "ground_state": {"method": "r²SCAN", "program": "our DFT code", "energy_above_hull_meV_per_atom": 3, "magnetic_order": "none"}, "notes_on_the_results": {"notes": ["Charges from +1 to −1 were calculated, in a supercell of 80 atoms whose images lie 10.6 Å apart. There, at one mean-value k-point, away from Γ, VASP relaxed twelve defect structures with PBEsol, and then, with r²SCAN, the best at each charge that the defect held. A relaxation stops, often at its first step in the second functional, once it is predicted to gain under 4 meV more in the first or 8 meV in the second, and that gain is counted. One that runs out of steps may have up to 50 meV left. The size correction (after Kumagai and Oba) uses a static permittivity of 13 to 25 by axis. Of three sites it is on the one that is lowest at a charge of +1, by 0.13 and 0.14 eV in PBEsol. Its other charges were started only there, and on another site its levels may differ. Of the four sites that N has, only three were calculated.", "Aligned by the mean electrostatic potential, HSE06's valence-band top lies 0.50 eV below r²SCAN's, and its conduction-band bottom 0.30 eV above r²SCAN's, whose gap is 3.08 eV with the supercell's settings. Unless it is said below, a deep level stays put while those edges move, so its depth changes by that edge's shift.", "The formation energies and levels are from single points in our DFT code with r²SCAN, at the same k-point, on the structures that VASP relaxed: the perfect cell's and the defect's at a charge of +1, and also as the trapped electron distorts it. The elements' energies are our DFT code's too, as the chemical potentials are. The structures, the spins and the orbitals that decide which states count are VASP's. So are r²SCAN's own gap and band edges above.", "It isn't known whether the defect can turn negative.", "At a charge of +1, it has 4 Zr at 2.16 to 2.23 Å, where N had 4 Zr at 2.12 to 2.17 Å. At a charge of 0 the defect has the localised electron. 27% of its orbital is on one Zr, with 28% in all on three more Zr nearby. The first Zr's 4 bonds to O, of 2.06 to 2.28 Å, lengthen by between 0.02 and 0.04 Å, and its 2 bonds to N, of 2.15 Å, lengthen by 0.04 Å.", "These energies put the crystal 3 meV per atom above its competing phases of other formulas, which is within the functional's error, so it is taken as level with them, which narrows the chemical potentials' range or fixes them.", "At a charge of −1 the extra electrons spread widely from each of the search's usual starting structures that settled in PBEsol, whose conduction band lies too low. So four distorted starting structures were relaxed again at a k-point where that band lies 0.09 eV higher. None gave a settled structure with those electrons localised in the gap. A DX centre isn't ruled out.", "These further numbers aren't settled. The distortion that traps the electron costs 0.42 eV, so that its light would peak at 3.32 eV.", "At a charge of 0 the electron is loosely trapped. In our tests such ones came out up to 1.1 eV deeper than in HSE06, so that charge's energy and levels aren't settled.", "These numbers aren't settled, and are only for information. With the Fermi level at the valence-band top, the formation energy came out at 1.30 eV at a charge of 0. A localised carrier's energy is from an orbital of the distorted cell without it, and moves with its band edge from r²SCAN to HSE06. Counted from the valence-band top, the runs put the level (+1/0) at 3.74 eV.", "N₂ and O₂ are taken as no richer than at 1000 K and 1 bar, and all else is at 0 K. With the Fermi level less than 2.44 eV above the valence-band top its energy is below zero, so it would form until it had pushed the Fermi level back.", "Only the nearest neighbours are listed, so longer bonds may be left out. HSE06 often makes so wide a gap too narrow, by a few tenths of an eV or, in the widest, by over 2 eV, so levels may lie further from one edge or both than is given, and one just inside the true gap may be missed. The edges' error also passes into the formation energies of charged states, and of those with a shallow or localised carrier."]}, "run_times": {"this_property": ["Our DFT code, r²SCAN single point (16 atoms, 48 k-points): 8 s on 4 vCPUs (AMD EPYC).", "Our DFT code, HSE06 single point with band energies (16 atoms, 24 k-points, bands at 4 k-points): 72 s on 16 vCPUs (AMD EPYC).", "Our DFT code, r²SCAN single point with band energies (16 atoms, 98 k-points, bands at 4 k-points): 15 s on 4 vCPUs (AMD EPYC).", "Our DFT code, r²SCAN DFPT Γ-point phonons, permittivity and Born charges with their ground state (16 atoms, 48 k-points, further k-points of its own for the field's response): 48 s on 16 vCPUs (AMD EPYC).", "pydefect, finite-size charge corrections, 17 runs: 2 to 5 s each on 4 vCPUs, summing to 53 s.", "Our DFT code, r²SCAN single point, 3 runs (80 atoms, 1 k-point): from 15 s to 74 s (charged cell) on 4 vCPUs (Intel Xeon), summing to 1.9 min.", "Our DFT code, r²SCAN single point with band energies (16 atoms, 98 k-points, bands at 15 k-points): 26 s on 4 vCPUs (Intel Xeon).", "Its runs, timed or not, include those on the perfect crystal, and any on an element, but not those behind its hull of competing phases."]}}